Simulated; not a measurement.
{"series": "F on the dangling bonds in a stack of SiO₂ on Si(110)", "what_changes": "the site", "about": "These values are gathered from the members' own records, and the series may have further members that aren't given here. A pair of members is compared in the methods that have both. The methods disagree on it if two put it in opposite orders, each by more than any stated margin, and it's otherwise too close to tell if one is within that margin. Signs are counted likewise. A percentage is null where the mean size is within the margin. Agreement between methods doesn't show that they're right.", "quantities": [{"quantity": "the binding energy against the free atoms or radicals, in eV, with the Fermi level at mid-gap in Si", "methods_and_checks": ["Plane-wave PAW DFT, with waves that fade out about a cutoff of 510 eV and end at 561, the one k-point (¼, ¼, ¼) and 0.01 eV of Gaussian smearing. The meta-GGA r²SCAN and the screened hybrid HSE06 each relaxed all the atoms, at a fixed lattice. The learned potential PET-MAD proposed the forms. Each defect is in its lowest held charge, and a group such as OH is whole unless a note says otherwise. A layer's band edges are calculated apart, in the same functional on a k-mesh, and lined up by the potential at its inner atoms. They are the bulk material's, and lack a thin layer's confinement, though a monolayer's are those of the lone sheet. A crystal's have r²SCAN's shift from spin–orbit coupling, which nothing else has, and a glass's lie in the tails of its bands. Against 10 measured activation energies of H₂'s reaction with dangling bonds and of the H's loss, with zero-point terms, HSE06 was 0.35 eV off on average (16% of their size). That missed our marks, but beat predicting no change between like cases. The others' mean misses were: HISS 0.36 eV (17%), r²SCAN 0.39 eV (18%). At the Si and Ge of a channel, its barriers counted from H₂ in the gas were on average 0.33 eV too low (21%), and its energies to free an H atom 0.48 eV too high (18%). Some of the measured barriers count from H₂ dissolved in the oxide, which could move that first error by 0.1 eV (6%) either way. Those are all in Si, SiGe, SiC or SiO₂, and no other material's, passivant's or step's energy was checked. r²SCAN's anharmonic X–H stretches were on average 2.6% from 12 measured ones, some of them on free surfaces. That failed our check, as it did no better between like cases than predicting no change. Against 10 measured levels of dangling bonds at Si and SiC under SiO₂, HSE06 was 0.58 eV off on average (28% of the gap). That failed our check, as it did no better between like cases than predicting no change. On Si its +1/0 levels were on average 0.31 eV too low (28%), and its 0/−1 levels 0.13 eV too high (12%). On SiC those of a C adatom over a second-layer C, which may not be the measured centre, were 2.01 eV too high (62%). Against 46 measured levels of main-group defects in bulk crystals, placed in the middle of such stacks' channels, HSE06 gave a value for 43, and was 0.13 eV off on average (7% of the gap). That missed our marks, but beat predicting no change between like cases. Against 24 measured levels of transition metals placed likewise, HSE06 was 0.18 eV off on average (13% of the gap). That passed our check. Against 9 measured levels in insulators, which are less surely assigned, HSE06 gave a value for 7, and was 0.54 eV off on average (8% of the insulator's calculated gap), mostly too low. That missed our marks, but beat predicting no change between like cases. Against 36 measured valence offsets at insulators, HSE06 was 0.73 eV off on average (36% of their size), mostly too low. That missed our marks, but beat predicting no change between like cases. HSE06's isotropic hyperfine couplings were a median of 22% from 9 measured ones. That missed our marks, but beat predicting no change between like cases. For SiO₂ on Si(110), the HSE06 barrier for holes from Si into amorphous SiO₂, as a mean over its interfaces, is 0.91 eV (20%) under the median of 4 laboratories' measurements. For SiO₂ on Si(110), the HSE06 barrier for electrons from the valence edge of Si into amorphous SiO₂, as a mean over its interfaces, is 0.33 eV (8%) under the median of 2 laboratories' measurements."], "members": [{"member": "a dangling bond on Si, backed by three O, at H127, 4.3 Å into the amorphous SiO₂ from interface 2, Si(110) under SiO₂", "note": "At mid-gap HSE06 has the charge +1 when bare, and 0 with the passivant. The stack was built round an H atom at this site, so a larger passivant may have less room than one that was there as the insulator grew.", "HSE06": 6.63, "HISS": 6.69, "r²SCAN": 6.88}, {"member": "a dangling bond on Si, backed by three Si (a centre of the Pb family), at H124, 0.8 Å into the Si from interface 2, Si(110) under SiO₂", "note": "The stack was built round an H atom at this site, so a larger passivant may have less room than one that was there as the insulator grew.", "HSE06": 5.35, "HISS": 5.46, "r²SCAN": 5.52}, {"member": "a dangling bond on Si, backed by three Si (a centre of the Pb family), at H125, 0.9 Å into the Si from interface 2, Si(110) under SiO₂", "note": "The stack was built round an H atom at this site, so a larger passivant may have less room than one that was there as the insulator grew.", "HSE06": 5.29, "HISS": 5.41, "r²SCAN": 5.48}, {"member": "a dangling bond on Si, backed by two O and one Si, at H123, 1.4 Å into the amorphous SiO₂ from interface 1, Si(110) under SiO₂", "note": "At mid-gap HSE06 has the charge +1 when bare, and 0 with the passivant. The stack was built round an H atom at this site, so a larger passivant may have less room than one that was there as the insulator grew.", "HSE06": 6.48, "HISS": 6.62, "r²SCAN": 6.7}], "agreement": {"margin": 0.05, "all methods": {"on_each_member's_sign": {"agree": 4, "disagree": 0}, "on_each_pair's_order": {"agree": 5, "disagree": 0, "too_close_to_tell": 1}}, "HISS against HSE06": {"on_each_member's_sign": {"agree": 4, "disagree": 0}, "on_each_pair's_order": {"agree": 5, "disagree": 0, "too_close_to_tell": 1}, "mean_difference": 0.108, "mean_absolute_difference_as_percent_of_the_mean_size": 1.8, "mean_absolute_difference_in_changes_between_members_as_percent_of_their_mean_size": 4.9}, "r²SCAN against HSE06": {"on_each_member's_sign": {"agree": 4, "disagree": 0}, "on_each_pair's_order": {"agree": 5, "disagree": 0, "too_close_to_tell": 1}, "mean_difference": 0.208, "mean_absolute_difference_as_percent_of_the_mean_size": 3.5, "mean_absolute_difference_in_changes_between_members_as_percent_of_their_mean_size": 5.2}}}, {"quantity": "the energy that passivation takes up, in eV, with atoms exchanged with their elements and the Fermi level at mid-gap in Si", "methods_and_checks": ["Plane-wave PAW DFT, with waves that fade out about a cutoff of 510 eV and end at 561, the one k-point (¼, ¼, ¼) and 0.01 eV of Gaussian smearing. The meta-GGA r²SCAN and the screened hybrid HSE06 each relaxed all the atoms, at a fixed lattice. The learned potential PET-MAD proposed the forms. Each defect is in its lowest held charge, and a group such as OH is whole unless a note says otherwise. A layer's band edges are calculated apart, in the same functional on a k-mesh, and lined up by the potential at its inner atoms. They are the bulk material's, and lack a thin layer's confinement, though a monolayer's are those of the lone sheet. A crystal's have r²SCAN's shift from spin–orbit coupling, which nothing else has, and a glass's lie in the tails of its bands. Against 10 measured activation energies of H₂'s reaction with dangling bonds and of the H's loss, with zero-point terms, HSE06 was 0.35 eV off on average (16% of their size). That missed our marks, but beat predicting no change between like cases. The others' mean misses were: HISS 0.36 eV (17%), r²SCAN 0.39 eV (18%). At the Si and Ge of a channel, its barriers counted from H₂ in the gas were on average 0.33 eV too low (21%), and its energies to free an H atom 0.48 eV too high (18%). Some of the measured barriers count from H₂ dissolved in the oxide, which could move that first error by 0.1 eV (6%) either way. Those are all in Si, SiGe, SiC or SiO₂, and no other material's, passivant's or step's energy was checked. r²SCAN's anharmonic X–H stretches were on average 2.6% from 12 measured ones, some of them on free surfaces. That failed our check, as it did no better between like cases than predicting no change. Against 10 measured levels of dangling bonds at Si and SiC under SiO₂, HSE06 was 0.58 eV off on average (28% of the gap). That failed our check, as it did no better between like cases than predicting no change. On Si its +1/0 levels were on average 0.31 eV too low (28%), and its 0/−1 levels 0.13 eV too high (12%). On SiC those of a C adatom over a second-layer C, which may not be the measured centre, were 2.01 eV too high (62%). Against 46 measured levels of main-group defects in bulk crystals, placed in the middle of such stacks' channels, HSE06 gave a value for 43, and was 0.13 eV off on average (7% of the gap). That missed our marks, but beat predicting no change between like cases. Against 24 measured levels of transition metals placed likewise, HSE06 was 0.18 eV off on average (13% of the gap). That passed our check. Against 9 measured levels in insulators, which are less surely assigned, HSE06 gave a value for 7, and was 0.54 eV off on average (8% of the insulator's calculated gap), mostly too low. That missed our marks, but beat predicting no change between like cases. Against 36 measured valence offsets at insulators, HSE06 was 0.73 eV off on average (36% of their size), mostly too low. That missed our marks, but beat predicting no change between like cases. HSE06's isotropic hyperfine couplings were a median of 22% from 9 measured ones. That missed our marks, but beat predicting no change between like cases. For SiO₂ on Si(110), the HSE06 barrier for holes from Si into amorphous SiO₂, as a mean over its interfaces, is 0.91 eV (20%) under the median of 4 laboratories' measurements. For SiO₂ on Si(110), the HSE06 barrier for electrons from the valence edge of Si into amorphous SiO₂, as a mean over its interfaces, is 0.33 eV (8%) under the median of 2 laboratories' measurements."], "members": [{"member": "a dangling bond on Si, backed by three O, at H127, 4.3 Å into the amorphous SiO₂ from interface 2, Si(110) under SiO₂", "note": "At mid-gap HSE06 has the charge +1 when bare, and 0 with the passivant. The stack was built round an H atom at this site, so a larger passivant may have less room than one that was there as the insulator grew.", "HSE06": -5.85, "HISS": -6.04, "r²SCAN": -6.02}, {"member": "a dangling bond on Si, backed by three Si (a centre of the Pb family), at H124, 0.8 Å into the Si from interface 2, Si(110) under SiO₂", "note": "The stack was built round an H atom at this site, so a larger passivant may have less room than one that was there as the insulator grew.", "HSE06": -4.57, "HISS": -4.82, "r²SCAN": -4.66}, {"member": "a dangling bond on Si, backed by three Si (a centre of the Pb family), at H125, 0.9 Å into the Si from interface 2, Si(110) under SiO₂", "note": "The stack was built round an H atom at this site, so a larger passivant may have less room than one that was there as the insulator grew.", "HSE06": -4.51, "HISS": -4.76, "r²SCAN": -4.63}, {"member": "a dangling bond on Si, backed by two O and one Si, at H123, 1.4 Å into the amorphous SiO₂ from interface 1, Si(110) under SiO₂", "note": "At mid-gap HSE06 has the charge +1 when bare, and 0 with the passivant. The stack was built round an H atom at this site, so a larger passivant may have less room than one that was there as the insulator grew.", "HSE06": -5.7, "HISS": -5.97, "r²SCAN": -5.84}], "agreement": {"margin": 0.05, "all methods": {"on_each_member's_sign": {"agree": 4, "disagree": 0}, "on_each_pair's_order": {"agree": 5, "disagree": 0, "too_close_to_tell": 1}}, "HISS against HSE06": {"on_each_member's_sign": {"agree": 4, "disagree": 0}, "on_each_pair's_order": {"agree": 6, "disagree": 0}, "mean_difference": -0.24, "mean_absolute_difference_as_percent_of_the_mean_size": 4.7, "mean_absolute_difference_in_changes_between_members_as_percent_of_their_mean_size": 4.7}, "r²SCAN against HSE06": {"on_each_member's_sign": {"agree": 4, "disagree": 0}, "on_each_pair's_order": {"agree": 5, "disagree": 0, "too_close_to_tell": 1}, "mean_difference": -0.13, "mean_absolute_difference_as_percent_of_the_mean_size": 2.5, "mean_absolute_difference_in_changes_between_members_as_percent_of_their_mean_size": 5.0}}}]}